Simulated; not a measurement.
{"formula": "ZnMn2O4", "space_group": "I4_1/amd", "property": "quasiparticle band gap", "method": {"name": "G₀W₀ from r²SCAN, without phonons or spin–orbit coupling, but for the values that name the coupling", "program": "VASP 6.6.1", "known_error": "In our tests on 16 magnetic insulators of 3d metals, G₀W₀ from r²SCAN missed the measured gap, mostly an optical one, by 0.35 eV on average and by 1.1 at worst, and was usually too narrow."}, "notes": ["The d orbitals of Mn are filled as in the ground state, but neither r²SCAN nor G₀W₀ has a U.", "VASP gives the quasiparticle levels, in the ground state's magnetic order, and our own scripts extrapolate them in k-points and basis and interpolate them between k-points.", "Coordinates of k are in the reciprocal axes of the conventional cell.", "The remaining notes are on the crystal's structure and ground state.", "r²SCAN+U can choose the wrong magnetic order, or give one to a crystal that really has none."], "caution": "The crystal's structure or ground state is in some doubt; see the notes after the results.", "structure": {"origin_choice": 2, "cell": {"a": 5.721, "c": 9.265}, "sites": [["Zn", "4a", 0, 0.75, 0.125], ["Mn", "8d", 0, 0, 0.5], ["O", "16h", 0, 0.0237, 0.2546]], "relaxed_in": "r²SCAN+U (U = 1.7 eV on Mn)", "starting_structure": "a measured one from the Crystallography Open Database"}, "values": {"band_gap_eV": 2.35, "gap_type": "indirect, but nearly direct", "valence_top_at": "near k = (0.29, 0.29, 0.4)", "conduction_bottom_at": "near k = (0.51, 0.49, 0.37)", "least_direct_gap_eV": 2.44, "least_direct_gap_at": "near k = (0.49, 0.49, 0.54)", "numerical_error_eV": 0.17, "band_gap_with_spin_orbit_eV": 2.35, "band_gap_in_r²SCAN_eV": 1.16, "quasiparticle_weight_at_valence_top": 0.71, "quasiparticle_weight_at_conduction_bottom": 0.7}, "measured": ["Measured: band gap 1.7 eV (spinel, p-type)."], "ground_state": {"method": "r²SCAN+U", "program": "our DFT code", "energy_above_hull_meV_per_atom": 0, "band_gap_eV": 1.48, "magnetic_order": "antiferromagnetic"}, "notes_on_the_results": {"notes": ["By their charge within the atoms' spheres, at the nearest k-points that were calculated, the states at the top are 52% Mn d and 36% O p, and those at the bottom 57% Mn d and 24% O p. In these runs r²SCAN's own gap is 1.16 eV. The electrons' permittivity ε∞, in the RPA on r²SCAN's orbitals, is 5.0 on the finest mesh. The quasiparticles' weights Z are 0.71 at the top and 0.70 at the bottom.", "Convergence: meshes of 4 and 8 k-points, with the screening and the empty bands cut off at 100 eV, put the two edge states 2.44 eV apart. Extrapolating the mesh changes that by 0.00 eV, and extrapolating the basis by −0.09 eV. These steps are numerical, and only their sum is G₀W₀'s gap. The basis's effect was found on a coarse mesh, with cutoffs of up to 370 eV, and carried to these states by a fit on their orbitals. The gap's numerical error is about ±0.17 eV, mostly from the k-mesh.", "With spin–orbit coupling and the spins along c, the gap is 2.35 eV. The shifts are those of like states in PBEsol+U, at the edges' k-points and others near them in energy. They are found in a fixed potential, so any reordering of the d orbitals is left out. Self-consistent r²SCAN+U was tried first, but didn't finish, or didn't reach this state or find its like levels.", "The remaining notes are on the crystal's structure and ground state.", "In its magnetic order, a distortion strains the crystal by up to 0.4%, which is averaged out in the structure that is given."]}, "run_times": {"this_property": ["Our DFT code, r²SCAN+U single point with band energies (14 atoms, 245 k-points, bands at 1 k-point, spin-polarised): 8 s on 16 vCPUs (Intel Xeon)."]}}